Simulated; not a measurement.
{"material": "monolayer WS₂ on TiSe₂", "family": "contacts to monolayer semiconductors", "design": {"channel": "WS2", "contact": "TiSe2", "face": null}, "system": "monolayer WS₂ on TiSe₂", "channel": "WS₂", "contact": "TiSe₂", "contact_structure": "1T", "contact_face": "(0001)", "method": "One unstrained sheet on a slab of the contact, relaxed in r²SCAN+rVV10 by our DFT code, with 0.1 eV of Gaussian smearing, from a structure that the learned potential PET-MAD had chosen and relaxed. The free sheet's HSE06 band edges, with spin–orbit shifts from r²SCAN in VASP, are placed by the electrostatic potential at the sheet's innermost atoms. The values are the cells' weighted mean.", "check_against_measurements": {"summary": "Against published spectra of 18 monolayers on clean conductors (such as those of Bruix et al.), hole barriers were 0.20 eV off (root mean square, and 0.64 at worst), and the change from one channel to another 0.13 eV off, while three monolayer transistors' electron barriers (Xing et al. and Liu et al.) were 0.16 to 0.63 eV under the calculated ones. The change from one contact to another is much less sure: in those spectra it was 0.23 eV off, no better than predicting no change (0.20), and in devices, mostly of thicker flakes that were calculated as one sheet, it was 0.34 eV off against 0.42, a gain that rests on one laboratory's series, with only 5 of 14 large calculated changes measured at half their size or more. One more measured contact gave no result, as its relaxation didn't settle. A later comparison, with one spectrum each of MoSSe, WSSe, PtTe₂, phosphorene, arsenene and PbI₂ (such as that of Sakano et al.), was worse: their hole barriers were 0.38 eV off (0.73 for phosphorene), and a change of channel 0.41 eV, against 0.73 for predicting none. Beyond those, only the dichalcogenides of Mo and W, PtSe₂, InSe and GaSe were compared. The other properties, the metallic compounds and most of the other contacts weren't.", "properties": {"electron barrier": {"bar": "missed, with an error of 0.23 eV in a change of contact in spectra, against 0.20 for predicting no change, though it met the bar in devices and, over all the spectra, for a change of channel", "least_change_taken_as_resolved": "0.45 eV"}, "hole barrier": {"bar": "missed, with an error of 0.23 eV in a change of contact in spectra, against 0.20 for predicting no change, though it met the bar in devices and, over all the spectra, for a change of channel", "least_change_taken_as_resolved": "0.45 eV"}}, "failed": {"a barrier's change between two contacts, against spectra": "an error in a change of 0.23 eV, against a bar of 0.40 and 0.20 for predicting no change, though it beat that against devices"}}, "limits": "This is an ideal, clean and static contact to an undoped sheet, unlike a metal that is evaporated straight onto one. The free sheet's edges are moved rigidly, which leaves out the contact's screening of the gap and the mixing of their states. Barriers read from transistors can be far lower. Only Fe, Co and Ni have spin, and no charge density wave is looked for. The sheet can shift one thin slab's work function by up to about 0.3 eV.", "definitions": "The electron barrier is the sheet's conduction edge less the Fermi level, and the hole barrier the Fermi level less its valence edge. The spacing is between the two facing planes of atoms. The work of separation parts the two without letting either relax.", "free_sheet": {"lattice_A": [3.17, 3.17], "ionisation_energy_eV": 5.89, "electron_affinity_eV": 3.823}, "values": {"electron_barrier_eV": 1.587, "hole_barrier_eV": 0.479, "work_function_of_slab_underside_eV": 5.522, "vacuum_level_change_on_adding_sheet_eV": -0.103, "rigid_work_of_separation_J_per_m2": 0.278, "spacing_between_outer_planes_A": 3.397}, "cells": [{"contact_thickness": "2 layers", "contact_strains": [0.014, 0.014], "area_A2": 78.3, "weight": 0.361, "values": {"electron_barrier_eV": 1.624, "hole_barrier_eV": 0.442, "work_function_of_slab_underside_eV": 5.565, "vacuum_level_change_on_adding_sheet_eV": -0.109, "rigid_work_of_separation_J_per_m2": 0.274, "spacing_between_outer_planes_A": 3.404}, "largest_force_eV_per_A": 0.025, "structure_from_learned_potential": {"cell_A": [[9.509, 0.0, 0.0], [-4.754, 8.235, 0.0], [0.0, 0.0, 29.622]], "symbols": ["W", "S", "S", "W", "S", "S", "W", "S", "S", "W", "S", "S", "W", "S", "S", "W", "S", "S", "W", "S", "S", "W", "S", "S", "W", "S", "S", "Se", "Se", "Se", "Se", "Se", "Se", "Se", "Ti", "Ti", "Ti", "Ti", "Ti", "Ti", "Ti", "Se", "Se", "Se", "Se", "Se", "Se", "Se", "Se", "Se", "Se", "Se", "Se", "Se", "Se", "Ti", "Ti", "Ti", "Ti", "Ti", "Ti", "Ti", "Se", "Se", "Se", "Se", "Se", "Se", "Se"], "positions_A": [[8.008, 0.275, 21.062], [8.008, 2.108, 22.618], [8.014, 2.1, 19.492], [6.422, 3.017, 21.053], [6.422, 4.847, 22.617], [6.418, 4.845, 19.489], [4.834, 5.759, 21.06], [4.839, 7.593, 22.621], [4.837, 7.586, 19.503], [11.176, 0.273, 21.055], [11.175, 2.105, 22.615], [11.176, 2.101, 19.488], [9.592, 3.02, 21.053], [9.586, 4.85, 22.617], [9.591, 4.854, 19.49], [8.003, 5.764, 21.053], [8.005, 7.594, 22.616], [8.008, 7.593, 19.49], [14.344, 0.276, 21.055], [14.344, 2.106, 22.615], [14.347, 2.105, 19.488], [12.758, 3.017, 21.053], [12.757, 4.846, 22.62], [12.754, 4.851, 19.5], [11.172, 5.766, 21.06], [11.173, 7.597, 22.622], [11.181, 7.598, 19.504], [-0.013, 0.022, 16.077], [3.384, 1.188, 16.087], [0.673, 3.536, 16.091], [-2.045, 5.898, 16.093], [6.773, 2.363, 16.09], [4.074, 4.716, 16.081], [1.345, 7.062, 16.077], [1.363, 1.562, 14.577], [4.761, 2.729, 14.579], [2.044, 5.085, 14.584], [-0.681, 7.437, 14.58], [-1.353, 3.909, 14.592], [5.438, 6.262, 14.586], [7.473, 0.38, 14.583], [-0.691, 1.974, 13.079], [2.708, 3.148, 13.074], [-0.011, 5.496, 13.081], [-2.726, 7.852, 13.075], [6.107, 4.324, 13.08], [3.387, 6.676, 13.078], [5.423, 0.794, 13.075], [0.0, 0.0, 10.01], [3.396, 1.176, 10.01], [0.679, 3.529, 10.01], [-2.038, 5.882, 10.01], [6.792, 2.353, 10.01], [4.075, 4.706, 10.01], [1.358, 7.058, 10.01], [1.358, 1.568, 8.502], [4.754, 2.745, 8.502], [2.038, 5.098, 8.502], [-0.679, 7.45, 8.502], [-1.358, 3.921, 8.502], [5.434, 6.274, 8.502], [7.471, 0.392, 8.502], [-0.679, 1.961, 7.0], [2.717, 3.137, 7.0], [0.0, 5.49, 7.0], [-2.717, 7.843, 7.0], [6.113, 4.313, 7.0], [3.396, 6.666, 7.0], [5.434, 0.784, 7.0]]}, "structure_after_dft": {"cell_A": [[9.509, 0.0, 0.0], [-4.754, 8.235, 0.0], [0.0, 0.0, 29.622]], "symbols": ["W", "S", "S", "W", "S", "S", "W", "S", "S", "W", "S", "S", "W", "S", "S", "W", "S", "S", "W", "S", "S", "W", "S", "S", "W", "S", "S", "Se", "Se", "Se", "Se", "Se", "Se", "Se", "Ti", "Ti", "Ti", "Ti", "Ti", "Ti", "Ti", "Se", "Se", "Se", "Se", "Se", "Se", "Se", "Se", "Se", "Se", "Se", "Se", "Se", "Se", "Ti", "Ti", "Ti", "Ti", "Ti", "Ti", "Ti", "Se", "Se", "Se", "Se", "Se", "Se", "Se"], "positions_A": [[8.01, 0.275, 21.055], [8.01, 2.108, 22.61], [8.014, 2.101, 19.484], [6.424, 3.017, 21.044], [6.423, 4.845, 22.609], [6.416, 4.846, 19.481], [4.835, 5.759, 21.052], [4.841, 7.591, 22.615], [4.836, 7.586, 19.495], [11.177, 0.273, 21.046], [11.176, 2.104, 22.608], [11.176, 2.102, 19.48], [9.594, 3.022, 21.045], [9.587, 4.85, 22.609], [9.59, 4.856, 19.482], [8.004, 5.764, 21.044], [8.007, 7.593, 22.608], [8.006, 7.594, 19.48], [14.345, 0.276, 21.047], [14.346, 2.105, 22.608], [14.347, 2.105, 19.48], [12.76, 3.018, 21.045], [12.757, 4.846, 22.614], [12.753, 4.852, 19.492], [11.173, 5.767, 21.053], [11.175, 7.598, 22.615], [11.181, 7.6, 19.496], [-0.0, 0.008, 16.073], [3.393, 1.175, 16.083], [0.682, 3.522, 16.088], [-2.035, 5.884, 16.09], [6.782, 2.351, 16.087], [4.084, 4.7, 16.076], [1.353, 7.049, 16.073], [1.353, 1.585, 14.569], [4.748, 2.753, 14.572], [2.029, 5.111, 14.581], [-0.692, 7.466, 14.575], [-1.366, 3.936, 14.59], [5.426, 6.284, 14.584], [7.466, 0.406, 14.584], [-0.684, 1.963, 13.079], [2.716, 3.137, 13.073], [-0.002, 5.485, 13.08], [-2.717, 7.84, 13.074], [6.117, 4.314, 13.079], [3.396, 6.665, 13.08], [5.434, 0.783, 13.075], [0.0, 0.0, 10.022], [3.396, 1.176, 10.022], [0.679, 3.529, 10.022], [-2.038, 5.882, 10.022], [6.792, 2.353, 10.022], [4.075, 4.706, 10.022], [1.358, 7.058, 10.022], [1.358, 1.568, 8.521], [4.754, 2.745, 8.521], [2.038, 5.098, 8.521], [-0.679, 7.45, 8.521], [-1.358, 3.921, 8.521], [5.434, 6.274, 8.521], [7.471, 0.392, 8.521], [-0.679, 1.961, 7.014], [2.717, 3.137, 7.014], [0.0, 5.49, 7.014], [-2.717, 7.843, 7.014], [6.113, 4.313, 7.014], [3.396, 6.666, 7.014], [5.434, 0.784, 7.014]]}}, {"contact_thickness": "2 layers", "contact_strains": [-0.0079, -0.0079], "area_A2": 139.2, "weight": 0.639, "values": {"electron_barrier_eV": 1.566, "hole_barrier_eV": 0.5, "work_function_of_slab_underside_eV": 5.498, "vacuum_level_change_on_adding_sheet_eV": -0.099, "rigid_work_of_separation_J_per_m2": 0.281, "spacing_between_outer_planes_A": 3.392}, "largest_force_eV_per_A": 0.021, "structure_from_learned_potential": {"cell_A": [[12.678, 0.0, 0.0], [-6.339, 10.98, 0.0], [0.0, 0.0, 29.749]], "symbols": ["W", "S", "S", "W", "S", "S", "W", "S", "S", "W", "S", "S", "W", "S", "S", "W", "S", "S", "W", "S", "S", "W", "S", "S", "W", "S", "S", "W", "S", "S", "W", "S", "S", "W", "S", "S", "W", "S", "S", "W", "S", "S", "W", "S", "S", "W", "S", "S", "Se", "Se", "Se", "Se", "Se", "Se", "Se", "Se", "Se", "Se", "Se", "Se", "Se", "Ti", "Ti", "Ti", "Ti", "Ti", "Ti", "Ti", "Ti", "Ti", "Ti", "Ti", "Ti", "Ti", "Se", "Se", "Se", "Se", "Se", "Se", "Se", "Se", "Se", "Se", "Se", "Se", "Se", "Se", "Se", "Se", "Se", "Se", "Se", "Se", "Se", "Se", "Se", "Se", "Se", "Se", "Ti", "Ti", "Ti", "Ti", "Ti", "Ti", "Ti", "Ti", "Ti", "Ti", "Ti", "Ti", "Ti", "Se", "Se", "Se", "Se", "Se", "Se", "Se", "Se", "Se", "Se", "Se", "Se", "Se"], "positions_A": [[1.113, 4.658, 21.165], [1.118, 6.484, 22.737], [1.106, 6.492, 19.615], [-0.472, 7.404, 21.186], [-0.468, 9.237, 22.749], [-0.468, 9.236, 19.632], [-2.053, 10.154, 21.186], [-2.053, 11.991, 22.737], [-2.04, 11.978, 19.616], [-3.637, 12.898, 21.165], [-3.637, 14.727, 22.725], [-3.636, 14.725, 19.599], [4.287, 4.66, 21.162], [4.289, 6.488, 22.727], [4.282, 6.489, 19.599], [2.7, 7.401, 21.173], [2.709, 9.233, 22.736], [2.696, 9.227, 19.614], [1.119, 10.148, 21.184], [1.123, 11.987, 22.736], [1.122, 11.97, 19.614], [-0.463, 12.897, 21.173], [-0.466, 14.731, 22.727], [-0.462, 14.722, 19.599], [7.456, 4.663, 21.162], [7.45, 6.492, 22.728], [7.458, 6.498, 19.6], [5.869, 7.406, 21.162], [5.87, 9.237, 22.725], [5.873, 9.237, 19.599], [4.286, 10.149, 21.164], [4.29, 11.982, 22.722], [4.287, 11.975, 19.595], [2.704, 12.895, 21.164], [2.7, 14.727, 22.725], [2.702, 14.726, 19.599], [10.622, 4.661, 21.165], [10.618, 6.487, 22.738], [10.622, 6.502, 19.617], [9.036, 7.41, 21.175], [9.033, 9.241, 22.738], [9.05, 9.244, 19.617], [7.454, 10.155, 21.166], [7.453, 11.986, 22.723], [7.463, 11.983, 19.596], [5.87, 12.896, 21.156], [5.869, 14.723, 22.723], [5.867, 14.73, 19.596], [-0.003, -0.004, 16.194], [3.403, 0.833, 16.188], [0.979, 3.372, 16.196], [-1.447, 5.904, 16.187], [-3.898, 8.432, 16.188], [6.818, 1.69, 16.191], [4.386, 4.22, 16.204], [1.961, 6.763, 16.19], [-0.487, 9.29, 16.172], [10.244, 2.535, 16.195], [7.807, 5.06, 16.203], [5.368, 7.602, 16.203], [2.924, 10.148, 16.188], [1.472, 1.376, 14.659], [4.883, 2.225, 14.663], [2.456, 4.758, 14.667], [0.022, 7.293, 14.652], [-2.431, 9.822, 14.65], [8.302, 3.073, 14.666], [5.866, 5.602, 14.675], [3.431, 8.142, 14.663], [0.987, 10.679, 14.652], [-0.956, 3.914, 14.659], [-3.396, 6.442, 14.662], [6.837, 8.977, 14.664], [10.74, 0.54, 14.658], [-0.486, 1.967, 13.119], [2.925, 2.814, 13.125], [0.495, 5.342, 13.121], [-1.95, 7.873, 13.119], [-4.392, 10.41, 13.12], [6.338, 3.659, 13.131], [3.907, 6.19, 13.132], [1.47, 8.725, 13.119], [5.361, 0.282, 13.119], [9.754, 4.497, 13.124], [7.314, 7.029, 13.13], [4.88, 9.568, 13.124], [8.779, 1.128, 13.12], [0.0, 0.0, 10.07], [3.413, 0.845, 10.07], [0.975, 3.378, 10.07], [-1.463, 5.912, 10.07], [-3.901, 8.446, 10.07], [6.827, 1.689, 10.07], [4.389, 4.223, 10.07], [1.95, 6.757, 10.07], [-0.488, 9.29, 10.07], [10.24, 2.534, 10.07], [7.802, 5.068, 10.07], [5.364, 7.601, 10.07], [2.926, 10.135, 10.07], [1.463, 1.408, 8.534], [4.876, 2.252, 8.534], [2.438, 4.786, 8.534], [0.0, 7.32, 8.534], [-2.438, 9.854, 8.534], [8.29, 3.097, 8.534], [5.852, 5.631, 8.534], [3.413, 8.164, 8.534], [0.975, 10.698, 8.534], [-0.975, 3.941, 8.534], [-3.413, 6.475, 8.534], [6.827, 9.009, 8.534], [10.728, 0.563, 8.534], [-0.488, 1.971, 7.0], [2.926, 2.815, 7.0], [0.488, 5.349, 7.0], [-1.95, 7.883, 7.0], [-4.389, 10.417, 7.0], [6.339, 3.66, 7.0], [3.901, 6.194, 7.0], [1.463, 8.727, 7.0], [5.364, 0.282, 7.0], [9.752, 4.504, 7.0], [7.314, 7.038, 7.0], [4.876, 9.572, 7.0], [8.777, 1.126, 7.0]]}, "structure_after_dft": {"cell_A": [[12.678, 0.0, 0.0], [-6.339, 10.98, 0.0], [0.0, 0.0, 29.749]], "symbols": ["W", "S", "S", "W", "S", "S", "W", "S", "S", "W", "S", "S", "W", "S", "S", "W", "S", "S", "W", "S", "S", "W", "S", "S", "W", "S", "S", "W", "S", "S", "W", "S", "S", "W", "S", "S", "W", "S", "S", "W", "S", "S", "W", "S", "S", "W", "S", "S", "Se", "Se", "Se", "Se", "Se", "Se", "Se", "Se", "Se", "Se", "Se", "Se", "Se", "Ti", "Ti", "Ti", "Ti", "Ti", "Ti", "Ti", "Ti", "Ti", "Ti", "Ti", "Ti", "Ti", "Se", "Se", "Se", "Se", "Se", "Se", "Se", "Se", "Se", "Se", "Se", "Se", "Se", "Se", "Se", "Se", "Se", "Se", "Se", "Se", "Se", "Se", "Se", "Se", "Se", "Se", "Ti", "Ti", "Ti", "Ti", "Ti", "Ti", "Ti", "Ti", "Ti", "Ti", "Ti", "Ti", "Ti", "Se", "Se", "Se", "Se", "Se", "Se", "Se", "Se", "Se", "Se", "Se", "Se", "Se"], "positions_A": [[1.115, 4.658, 21.157], [1.118, 6.481, 22.73], [1.103, 6.492, 19.608], [-0.472, 7.406, 21.179], [-0.466, 9.236, 22.745], [-0.468, 9.235, 19.627], [-2.05, 10.155, 21.179], [-2.049, 11.992, 22.73], [-2.039, 11.977, 19.607], [-3.633, 12.897, 21.157], [-3.634, 14.726, 22.716], [-3.638, 14.724, 19.588], [4.289, 4.659, 21.149], [4.29, 6.485, 22.716], [4.279, 6.489, 19.588], [2.699, 7.399, 21.164], [2.71, 9.229, 22.729], [2.693, 9.226, 19.606], [1.12, 10.148, 21.178], [1.126, 11.986, 22.729], [1.123, 11.969, 19.606], [-0.459, 12.897, 21.163], [-0.464, 14.732, 22.716], [-0.461, 14.721, 19.588], [7.458, 4.665, 21.15], [7.449, 6.492, 22.717], [7.458, 6.501, 19.589], [5.868, 7.407, 21.15], [5.87, 9.235, 22.716], [5.871, 9.239, 19.588], [4.286, 10.148, 21.156], [4.291, 11.98, 22.715], [4.286, 11.976, 19.588], [2.706, 12.896, 21.156], [2.7, 14.728, 22.716], [2.704, 14.728, 19.588], [10.623, 4.664, 21.157], [10.616, 6.488, 22.731], [10.622, 6.504, 19.609], [9.037, 7.413, 21.166], [9.033, 9.242, 22.731], [9.049, 9.247, 19.609], [7.455, 10.156, 21.157], [7.455, 11.986, 22.716], [7.463, 11.984, 19.59], [5.872, 12.896, 21.149], [5.869, 14.722, 22.716], [5.866, 14.731, 19.59], [0.003, -0.005, 16.207], [3.405, 0.833, 16.2], [0.982, 3.369, 16.208], [-1.445, 5.898, 16.198], [-3.894, 8.43, 16.201], [6.823, 1.688, 16.204], [4.389, 4.218, 16.221], [1.965, 6.758, 16.203], [-0.482, 9.286, 16.185], [10.249, 2.529, 16.208], [7.812, 5.056, 16.22], [5.373, 7.6, 16.22], [2.933, 10.144, 16.2], [1.463, 1.399, 14.663], [4.876, 2.247, 14.675], [2.444, 4.779, 14.675], [0.008, 7.312, 14.664], [-2.438, 9.844, 14.663], [8.293, 3.092, 14.674], [5.855, 5.623, 14.688], [3.42, 8.161, 14.674], [0.978, 10.696, 14.664], [-0.968, 3.932, 14.664], [-3.408, 6.463, 14.673], [6.828, 9.0, 14.673], [10.732, 0.56, 14.664], [-0.482, 1.963, 13.13], [2.931, 2.811, 13.138], [0.5, 5.339, 13.134], [-1.946, 7.869, 13.134], [-4.388, 10.405, 13.133], [6.341, 3.656, 13.146], [3.913, 6.186, 13.146], [1.475, 8.722, 13.134], [5.365, 0.278, 13.134], [9.756, 4.493, 13.137], [7.317, 7.024, 13.145], [4.885, 9.563, 13.137], [8.782, 1.124, 13.134], [0.0, 0.0, 10.067], [3.413, 0.845, 10.067], [0.975, 3.378, 10.067], [-1.463, 5.912, 10.067], [-3.901, 8.446, 10.067], [6.827, 1.689, 10.067], [4.389, 4.223, 10.067], [1.95, 6.757, 10.067], [-0.488, 9.29, 10.067], [10.24, 2.534, 10.067], [7.802, 5.068, 10.067], [5.364, 7.601, 10.067], [2.926, 10.135, 10.067], [1.463, 1.408, 8.538], [4.876, 2.252, 8.538], [2.438, 4.786, 8.538], [0.0, 7.32, 8.538], [-2.438, 9.854, 8.538], [8.29, 3.097, 8.538], [5.852, 5.631, 8.538], [3.413, 8.164, 8.538], [0.975, 10.698, 8.538], [-0.975, 3.941, 8.538], [-3.413, 6.475, 8.538], [6.827, 9.009, 8.538], [10.728, 0.563, 8.538], [-0.488, 1.971, 7.0], [2.926, 2.815, 7.0], [0.488, 5.349, 7.0], [-1.95, 7.883, 7.0], [-4.389, 10.417, 7.0], [6.339, 3.66, 7.0], [3.901, 6.194, 7.0], [1.463, 8.727, 7.0], [5.364, 0.282, 7.0], [9.752, 4.504, 7.0], [7.314, 7.038, 7.0], [4.876, 9.572, 7.0], [8.777, 1.126, 7.0]]}}], "run_times": ["starting structure from the learned potential PET-MAD, 2 runs (69 to 126 atoms): 23 to 37 s each on 16 vCPUs (AMD EPYC, Intel Xeon).", "r²SCAN+rVV10 relaxation in our DFT code (69 atoms): 152 s on 16 vCPUs (AMD EPYC).", "r²SCAN+rVV10 single point in our DFT code, 2 runs (69 to 126 atoms): 132 to 308 s each on 60 vCPUs (AMD EPYC).", "r²SCAN+rVV10 single points on the whole and its two parts in our DFT code (69 atoms): 149 s on 16 vCPUs (Intel Xeon).", "r²SCAN+rVV10 relaxation in our DFT code (126 atoms): 587 s on 60 vCPUs (AMD EPYC).", "r²SCAN+rVV10 single points on the whole and its two parts in our DFT code (126 atoms): 143 s on 60 vCPUs (Intel Xeon)."]}